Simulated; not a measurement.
{"formula": "CsAgO", "space_group": "I4/mmm", "property": "point defect", "of": {"defect": "interstitial Ag"}, "method": {"name": "HSE06 supercell at one k-point, with the atoms held where r²SCAN+rVV10 left them after a search in PBEsol, and corrected for its size", "program": "VASP 6.6.1, with our DFT code for the band gap and the permittivities, and pydefect 0.10.1 for the correction"}, "notes": ["Charges from +3 to −1 were calculated, in a supercell of 48 atoms whose images lie 11.8 Å apart. There, at one mean-value k-point, away from Γ, VASP relaxed seven defect structures with PBEsol, and then, with r²SCAN+rVV10, the best at each charge that the defect held. A relaxation stops, often at its first step in the second functional, once it is predicted to gain under 4 meV more in the first or 8 meV in the second, and that gain is counted. One that runs out of steps may have up to 50 meV left. The size correction (after Kumagai and Oba) uses a static permittivity of 6.4 to 7.0 by axis.", "Where Ag has a partly filled d or f shell, its levels are less sure, since its structures and spins come from semilocal functionals, and a hybrid too can misplace such a shell.", "Each charge's spin was chosen at a k-point that splits degenerate levels, and in PBEsol unless another came close there, so a higher one may be the true one. Only its likeliest places were calculated, so a lower one may have been missed. Only the nearest neighbours are listed, so longer bonds may be left out.", "The remaining notes are on the crystal's structure and ground state.", "A measured crystal that otherwise matches it is reported with a distortion to a lower symmetry, which the calculated one lacks.", "r²SCAN+rVV10 puts Cu's and Ag's filled d levels too high, so such a compound's gap is typically 0.8 to 1.5 eV too narrow, and can close."], "caution": "Some of these results are doubtful; see the notes after them.", "structure": {"cell": {"a": 10.131, "c": 6.129}, "sites": [["Cs", "8i", 0.3036, 0, 0], ["Ag", "8h", 0.3572, 0.3572, 0], ["O", "8j", 0.2144, 0.5, 0]], "relaxed_in": "r²SCAN+rVV10", "starting_structure": "a measured one from the Crystallography Open Database"}, "values": {"host_band_gap_eV": 2.75, "stable_charges": [1, 0, -1], "transition_levels": [{"charges": "+1/0", "above_valence_band_eV": 0.72, "below_conduction_band_eV": 2.03}, {"charges": "0/-1", "above_valence_band_eV": 2.08, "below_conduction_band_eV": 0.67}]}, "ground_state": {"method": "r²SCAN+rVV10", "program": "our DFT code", "energy_above_hull_meV_per_atom": 0, "magnetic_order": "none"}, "notes_on_the_results": {"notes": ["VASP then ran HSE06 on three of the defect's structures and on the perfect cell, with the atoms held. Those are the states that were stable in r²SCAN or might become so, with any other spin that lay lowest in PBEsol but that neither of the two could hold, and the hybrid hasn't tested any other charge. The valence-band top is the perfect cell's highest level, moved by r²SCAN's step from its k-point to the true top, and the gap of 2.7 eV is HSE06's by our DFT code.", "As the Fermi level rises through the gap, the defect's charge goes from +1 to 0, then −1. (+1/0) lies 0.72 eV above the valence-band top and 2.03 eV below the conduction-band bottom. (0/−1) lies 2.08 eV above the valence-band top and 0.67 eV below the conduction-band bottom.", "Counting from the valence-band top, the study from r²SCAN+rVV10's energies, in the same gap, has (+1/0) at 0.70 eV; (0/−1) at 1.99 eV.", "At a charge of +1, it has 4 Ag at 2.69 Å and 4 Cs at 3.53 to 3.55 Å. At a charge of 0, with one unpaired electron and 48% of the atoms' spin on one Ag, it has 4 Ag at 2.79 Å and 4 Cs at 3.47 Å. At a charge of −1, it has 4 Ag at 2.90 Å and 4 Cs at 3.37 Å.", "HSE06 often makes so wide a gap too narrow, by a few tenths of an eV or, in the widest, by over 2 eV, so levels may lie further from one edge or both than is given, and one just inside the true gap may be missed.", "The remaining notes are on the crystal's structure and ground state.", "The crystal's relaxation began in space group I4/m with 12 atoms in the primitive cell, and ended within 0.03 Å of the higher symmetry of space group I4/mmm.", "Learned potentials relaxed some other structures of this formula and put them higher, and DFT didn't calculate them, so one may still be lower."], "on_the_method": {"known_error": "This sort of defect wasn't checked systematically, but donors' levels deeper than 0.1 eV were 0.3 eV from measured ones on average, and anion vacancies' 0.5 eV."}}, "run_times": {"this_property": ["Our DFT code, r²SCAN single point, 2 runs (12 atoms): 8 s (32 k-points) and 17 s (160 k-points) on 4 vCPUs (AMD EPYC).", "Our DFT code, r²SCAN single point with band energies, 2 runs (12 atoms, 32 k-points): 7 s (bands at 3 k-points) and 16 s (bands at 34 k-points) on 4 vCPUs (AMD EPYC).", "Our DFT code, HSE06 single point (12 atoms, 45 k-points): 41 s on 16 vCPUs (AMD EPYC).", "Our DFT code, r²SCAN single point with band energies (12 atoms, 81 k-points, bands at 4 k-points): 13 s on 4 vCPUs (AMD EPYC).", "Our DFT code, r²SCAN DFPT Γ-point phonons, permittivity and Born charges with their ground state (12 atoms, 45 k-points, further k-points of its own for the field's response): 34 s on 16 vCPUs (AMD EPYC).", "pydefect, finite-size charge corrections, 9 runs: 2 to 3 s each on 4 vCPUs, summing to 19 s.", "Its runs, timed or not, include those on the perfect crystal, and the semilocal search for the defect's structures."]}}